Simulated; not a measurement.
{"formula": "SiC", "space_group": "P3m1", "property": "Raman spectrum", "method": {"name": "harmonic modes at Γ, from force constants, Born charges and Raman tensors by perturbation theory in r²SCAN, with Placzek's formula for a powder's areas at 532 nm and 300 K, off resonance", "program": "The DFT code, with our own scripts for the modes, their symmetries and their areas", "known_error": "In our tests on 40 insulators, half of 110 measured Raman lines were met within 1.4%, and nine in ten within 7%; the line of largest area was the one that is measured strongest in 8 of 10 crystals (whose spectra we took from memory), and no efficiency was set against a measured one."}, "notes": ["Strongest means of largest area. Widths aren't calculated, and a narrow line may stand taller.", "Only a few kinds of bond are examined in naming a mode's motion, so it may also stretch others.", "Stability away from Γ wasn't calculated.", "The remaining notes are on the crystal's structure and ground state.", "The gap in r²SCAN is typically 20 to 30% too narrow, by our tests."], "values": {"lines_allowed_by_symmetry": 106, "strongest_line_cm-1": 789, "strongest_line_percent_of_area": 32, "strongest_line_efficiency_1e-9_per_cm_per_sr": 49, "total_efficiency_1e-9_per_cm_per_sr": 150, "lines": [{"frequency_cm-1": 36, "symmetry": "E", "area_percent_of_strongest": null, "kinetic_energy_and_motion": "Si 70%, C 30%"}, {"frequency_cm-1": 36, "symmetry": "E", "area_percent_of_strongest": null, "kinetic_energy_and_motion": "Si 70%, C 30%"}, {"frequency_cm-1": 65, "symmetry": "A1", "area_percent_of_strongest": "<1", "kinetic_energy_and_motion": "Si 70%, C 30%"}, {"frequency_cm-1": 65, "symmetry": "A1", "area_percent_of_strongest": "<1", "kinetic_energy_and_motion": "Si 70%, C 30%"}, {"frequency_cm-1": 71, "symmetry": "E", "area_percent_of_strongest": "<1", "kinetic_energy_and_motion": "Si 70%, C 30%"}, {"frequency_cm-1": 71, "symmetry": "E", "area_percent_of_strongest": "<1", "kinetic_energy_and_motion": "Si 70%, C 30%"}, {"frequency_cm-1": 104, "symmetry": "E", "area_percent_of_strongest": "<1", "kinetic_energy_and_motion": "Si 71%, C 29%"}, {"frequency_cm-1": 104, "symmetry": "E", "area_percent_of_strongest": "<1", "kinetic_energy_and_motion": "Si 71%, C 29%"}, {"frequency_cm-1": 130, "symmetry": "A1", "area_percent_of_strongest": "<1", "kinetic_energy_and_motion": "Si 70%, C 30%"}, {"frequency_cm-1": 130, "symmetry": "A1", "area_percent_of_strongest": "<1", "kinetic_energy_and_motion": "Si 70%, C 30%"}, {"frequency_cm-1": 134, "symmetry": "E", "area_percent_of_strongest": "<1", "kinetic_energy_and_motion": "Si 71%, C 29%"}, {"frequency_cm-1": 135, "symmetry": "E", "area_percent_of_strongest": 1, "kinetic_energy_and_motion": "Si 71%, C 29%"}, {"frequency_cm-1": 161, "symmetry": "E", "area_percent_of_strongest": "<1", "kinetic_energy_and_motion": "Si 72%, C 28%"}, {"frequency_cm-1": 164, "symmetry": "E", "area_percent_of_strongest": 10, "kinetic_energy_and_motion": "Si 72%, C 28%"}, {"frequency_cm-1": 187, "symmetry": "E", "area_percent_of_strongest": "<1", "kinetic_energy_and_motion": "Si 72%, C 28%"}, {"frequency_cm-1": 188, "symmetry": "E", "area_percent_of_strongest": 1, "kinetic_energy_and_motion": "Si 72%, C 28%"}, {"frequency_cm-1": 194, "symmetry": "A1", "area_percent_of_strongest": "<1", "kinetic_energy_and_motion": "Si 71%, C 29%"}, {"frequency_cm-1": 194, "symmetry": "A1", "area_percent_of_strongest": "<1", "kinetic_energy_and_motion": "Si 71%, C 29%"}, {"frequency_cm-1": 208, "symmetry": "E", "area_percent_of_strongest": "<1", "kinetic_energy_and_motion": "Si 73%, C 27%"}, {"frequency_cm-1": 209, "symmetry": "E", "area_percent_of_strongest": "<1", "kinetic_energy_and_motion": "Si 73%, C 27%"}, {"frequency_cm-1": 225, "symmetry": "E", "area_percent_of_strongest": "<1", "kinetic_energy_and_motion": "Si 73%, C 27%"}, {"frequency_cm-1": 228, "symmetry": "E", "area_percent_of_strongest": "<1", "kinetic_energy_and_motion": "Si 73%, C 27%"}, {"frequency_cm-1": 241, "symmetry": "E", "area_percent_of_strongest": "<1", "kinetic_energy_and_motion": "Si 74%, C 26%"}, {"frequency_cm-1": 243, "symmetry": "E", "area_percent_of_strongest": "<1", "kinetic_energy_and_motion": "Si 74%, C 26%"}, {"frequency_cm-1": 254, "symmetry": "E", "area_percent_of_strongest": 1, "kinetic_energy_and_motion": "Si 74%, C 26%"}, {"frequency_cm-1": 254, "symmetry": "E", "area_percent_of_strongest": 2, "kinetic_energy_and_motion": "Si 74%, C 26%"}, {"frequency_cm-1": 255, "symmetry": "A1", "area_percent_of_strongest": "<1", "kinetic_energy_and_motion": "Si 72%, C 28%"}, {"frequency_cm-1": 255, "symmetry": "A1", "area_percent_of_strongest": "<1", "kinetic_energy_and_motion": "Si 72%, C 28%"}, {"frequency_cm-1": 262, "symmetry": "E", "area_percent_of_strongest": "<1", "kinetic_energy_and_motion": "Si 74%, C 26%"}, {"frequency_cm-1": 263, "symmetry": "E", "area_percent_of_strongest": 1, "kinetic_energy_and_motion": "Si 74%, C 26%"}, {"frequency_cm-1": 268, "symmetry": "E", "area_percent_of_strongest": "<1", "kinetic_energy_and_motion": "Si 75%, C 25%"}, {"frequency_cm-1": 268, "symmetry": "E", "area_percent_of_strongest": "<1", "kinetic_energy_and_motion": "Si 75%, C 25%"}, {"frequency_cm-1": 271, "symmetry": "E", "area_percent_of_strongest": "<1", "kinetic_energy_and_motion": "Si 75%, C 25%"}, {"frequency_cm-1": 271, "symmetry": "E", "area_percent_of_strongest": "<1", "kinetic_energy_and_motion": "Si 75%, C 25%"}, {"frequency_cm-1": 313, "symmetry": "A1", "area_percent_of_strongest": "<1", "kinetic_energy_and_motion": "Si 73%, C 27%"}, {"frequency_cm-1": 315, "symmetry": "A1", "area_percent_of_strongest": "<1", "kinetic_energy_and_motion": "Si 73%, C 27%"}, {"frequency_cm-1": 369, "symmetry": "A1", "area_percent_of_strongest": "<1", "kinetic_energy_and_motion": "Si 74%, C 26%"}, {"frequency_cm-1": 370, "symmetry": "A1", "area_percent_of_strongest": "<1", "kinetic_energy_and_motion": "Si 74%, C 26%"}, {"frequency_cm-1": 421, "symmetry": "A1", "area_percent_of_strongest": "<1", "kinetic_energy_and_motion": "Si 76%, C 24%"}, {"frequency_cm-1": 422, "symmetry": "A1", "area_percent_of_strongest": "<1", "kinetic_energy_and_motion": "Si 76%, C 24%"}, {"frequency_cm-1": 467, "symmetry": "A1", "area_percent_of_strongest": "<1", "kinetic_energy_and_motion": "Si 79%, C 21%"}, {"frequency_cm-1": 471, "symmetry": "A1", "area_percent_of_strongest": "<1", "kinetic_energy_and_motion": "Si 79%, C 21%"}, {"frequency_cm-1": 511, "symmetry": "A1", "area_percent_of_strongest": "<1", "kinetic_energy_and_motion": "Si 82%, C 18%"}, {"frequency_cm-1": 514, "symmetry": "A1", "area_percent_of_strongest": "<1", "kinetic_energy_and_motion": "Si 82%, C 18%"}, {"frequency_cm-1": 549, "symmetry": "A1", "area_percent_of_strongest": 1, "kinetic_energy_and_motion": "Si 86%"}, {"frequency_cm-1": 550, "symmetry": "A1", "area_percent_of_strongest": "<1", "kinetic_energy_and_motion": "Si 86%"}, {"frequency_cm-1": 579, "symmetry": "A1", "area_percent_of_strongest": "<1", "kinetic_energy_and_motion": "Si 91%"}, {"frequency_cm-1": 581, "symmetry": "A1", "area_percent_of_strongest": "<1", "kinetic_energy_and_motion": "Si 91%"}, {"frequency_cm-1": 602, "symmetry": "A1", "area_percent_of_strongest": "<1", "kinetic_energy_and_motion": "Si 96%"}, {"frequency_cm-1": 602, "symmetry": "A1", "area_percent_of_strongest": "<1", "kinetic_energy_and_motion": "Si 96%"}, {"frequency_cm-1": 614, "symmetry": "A1", "area_percent_of_strongest": "<1", "kinetic_energy_and_motion": "Si 99%"}, {"frequency_cm-1": 614, "symmetry": "A1", "area_percent_of_strongest": "<1", "kinetic_energy_and_motion": "Si 99%"}, {"frequency_cm-1": 769, "symmetry": "E", "area_percent_of_strongest": "<1", "kinetic_energy_and_motion": "C 75%, Si 25%; stretches Si–C"}, {"frequency_cm-1": 769, "symmetry": "E", "area_percent_of_strongest": 2, "kinetic_energy_and_motion": "C 74%, Si 26%; stretches Si–C"}, {"frequency_cm-1": 770, "symmetry": "E", "area_percent_of_strongest": "<1", "kinetic_energy_and_motion": "C 74%, Si 26%; stretches Si–C"}, {"frequency_cm-1": 770, "symmetry": "E", "area_percent_of_strongest": 11, "kinetic_energy_and_motion": "C 74%, Si 26%; stretches Si–C"}, {"frequency_cm-1": 770, "symmetry": "E", "area_percent_of_strongest": "<1", "kinetic_energy_and_motion": "C 74%, Si 26%; stretches Si–C"}, {"frequency_cm-1": 771, "symmetry": "E", "area_percent_of_strongest": 6, "kinetic_energy_and_motion": "C 74%, Si 26%; stretches Si–C"}, {"frequency_cm-1": 772, "symmetry": "E", "area_percent_of_strongest": "<1", "kinetic_energy_and_motion": "C 74%, Si 26%; stretches Si–C"}, {"frequency_cm-1": 773, "symmetry": "E", "area_percent_of_strongest": 13, "kinetic_energy_and_motion": "C 74%, Si 26%; stretches Si–C"}, {"frequency_cm-1": 774, "symmetry": "E", "area_percent_of_strongest": "<1", "kinetic_energy_and_motion": "C 73%, Si 27%; stretches Si–C"}, {"frequency_cm-1": 775, "symmetry": "E", "area_percent_of_strongest": "<1", "kinetic_energy_and_motion": "C 73%, Si 27%; stretches Si–C"}, {"frequency_cm-1": 781, "symmetry": "E", "area_percent_of_strongest": "<1", "kinetic_energy_and_motion": "C 74%, Si 26%; stretches Si–C"}, {"frequency_cm-1": 782, "symmetry": "E", "area_percent_of_strongest": "<1", "kinetic_energy_and_motion": "C 74%, Si 26%; stretches Si–C"}, {"frequency_cm-1": 784, "symmetry": "E", "area_percent_of_strongest": "<1", "kinetic_energy_and_motion": "C 73%, Si 27%; stretches Si–C"}, {"frequency_cm-1": 784, "symmetry": "E", "area_percent_of_strongest": "<1", "kinetic_energy_and_motion": "C 73%, Si 27%; stretches Si–C"}, {"frequency_cm-1": 787, "symmetry": "E", "area_percent_of_strongest": 15, "kinetic_energy_and_motion": "C 73%, Si 27%; stretches Si–C"}, {"frequency_cm-1": 787, "symmetry": "E", "area_percent_of_strongest": "<1", "kinetic_energy_and_motion": "C 73%, Si 27%; stretches Si–C"}, {"frequency_cm-1": 789, "symmetry": "A1", "area_percent_of_strongest": 100, "kinetic_energy_and_motion": "C 70%, Si 30%; stretches Si–C"}, {"frequency_cm-1": 790, "symmetry": "E", "area_percent_of_strongest": 63, "kinetic_energy_and_motion": "C 72%, Si 28%; stretches Si–C"}, {"frequency_cm-1": 791, "symmetry": "E", "area_percent_of_strongest": 2, "kinetic_energy_and_motion": "C 72%, Si 28%; stretches Si–C"}, {"frequency_cm-1": 793, "symmetry": "E", "area_percent_of_strongest": 5, "kinetic_energy_and_motion": "C 71%, Si 29%; stretches Si–C"}, {"frequency_cm-1": 794, "symmetry": "E", "area_percent_of_strongest": 1, "kinetic_energy_and_motion": "C 71%, Si 29%; stretches Si–C"}, {"frequency_cm-1": 796, "symmetry": "E", "area_percent_of_strongest": 1, "kinetic_energy_and_motion": "C 71%, Si 29%; stretches Si–C"}, {"frequency_cm-1": 796, "symmetry": "E", "area_percent_of_strongest": "<1", "kinetic_energy_and_motion": "C 71%, Si 29%; stretches Si–C"}, {"frequency_cm-1": 798, "symmetry": "E", "area_percent_of_strongest": "<1", "kinetic_energy_and_motion": "C 70%, Si 30%; stretches Si–C"}, {"frequency_cm-1": 798, "symmetry": "E", "area_percent_of_strongest": "<1", "kinetic_energy_and_motion": "C 70%, Si 30%; stretches Si–C"}, {"frequency_cm-1": 800, "symmetry": "E", "area_percent_of_strongest": 6, "kinetic_energy_and_motion": "C 70%, Si 30%; stretches Si–C"}, {"frequency_cm-1": 800, "symmetry": "E", "area_percent_of_strongest": "<1", "kinetic_energy_and_motion": "C 70%, Si 30%; stretches Si–C"}, {"frequency_cm-1": 800, "symmetry": "E", "area_percent_of_strongest": 54, "kinetic_energy_and_motion": "C 70%, Si 30%; stretches Si–C"}, {"frequency_cm-1": 845, "symmetry": "A1", "area_percent_of_strongest": "<1", "kinetic_energy_and_motion": "C 99%; stretches Si–C"}, {"frequency_cm-1": 846, "symmetry": "A1", "area_percent_of_strongest": "<1", "kinetic_energy_and_motion": "C 99%; stretches Si–C"}, {"frequency_cm-1": 852, "symmetry": "A1", "area_percent_of_strongest": "<1", "kinetic_energy_and_motion": "C 96%; stretches Si–C"}, {"frequency_cm-1": 852, "symmetry": "A1", "area_percent_of_strongest": "<1", "kinetic_energy_and_motion": "C 96%; stretches Si–C"}, {"frequency_cm-1": 863, "symmetry": "A1", "area_percent_of_strongest": "<1", "kinetic_energy_and_motion": "C 91%; stretches Si–C"}, {"frequency_cm-1": 864, "symmetry": "A1", "area_percent_of_strongest": "<1", "kinetic_energy_and_motion": "C 91%; stretches Si–C"}, {"frequency_cm-1": 878, "symmetry": "A1", "area_percent_of_strongest": "<1", "kinetic_energy_and_motion": "C 86%; stretches Si–C"}, {"frequency_cm-1": 878, "symmetry": "A1", "area_percent_of_strongest": "<1", "kinetic_energy_and_motion": "C 86%; stretches Si–C"}, {"frequency_cm-1": 892, "symmetry": "A1", "area_percent_of_strongest": "<1", "kinetic_energy_and_motion": "C 82%, Si 18%; stretches Si–C"}, {"frequency_cm-1": 894, "symmetry": "A1", "area_percent_of_strongest": "<1", "kinetic_energy_and_motion": "C 82%, Si 18%; stretches Si–C"}, {"frequency_cm-1": 907, "symmetry": "A1", "area_percent_of_strongest": "<1", "kinetic_energy_and_motion": "C 79%, Si 21%; stretches Si–C"}, {"frequency_cm-1": 910, "symmetry": "A1", "area_percent_of_strongest": "<1", "kinetic_energy_and_motion": "C 79%, Si 21%; stretches Si–C"}, {"frequency_cm-1": 922, "symmetry": "A1", "area_percent_of_strongest": "<1", "kinetic_energy_and_motion": "C 76%, Si 24%; stretches Si–C"}, {"frequency_cm-1": 923, "symmetry": "A1", "area_percent_of_strongest": "<1", "kinetic_energy_and_motion": "C 76%, Si 24%; stretches Si–C"}, {"frequency_cm-1": 935, "symmetry": "A1", "area_percent_of_strongest": "<1", "kinetic_energy_and_motion": "C 74%, Si 26%; stretches Si–C"}, {"frequency_cm-1": 936, "symmetry": "A1", "area_percent_of_strongest": "<1", "kinetic_energy_and_motion": "C 74%, Si 26%; stretches Si–C"}, {"frequency_cm-1": 944, "symmetry": "A1", "area_percent_of_strongest": "<1", "kinetic_energy_and_motion": "C 73%, Si 27%; stretches Si–C"}, {"frequency_cm-1": 949, "symmetry": "A1", "area_percent_of_strongest": "<1", "kinetic_energy_and_motion": "C 73%, Si 27%; stretches Si–C"}, {"frequency_cm-1": 955, "symmetry": "A1", "area_percent_of_strongest": "<1", "kinetic_energy_and_motion": "C 72%, Si 28%; stretches Si–C"}, {"frequency_cm-1": 957, "symmetry": "A1", "area_percent_of_strongest": "<1", "kinetic_energy_and_motion": "C 72%, Si 28%; stretches Si–C"}, {"frequency_cm-1": 963, "symmetry": "A1", "area_percent_of_strongest": "<1", "kinetic_energy_and_motion": "C 71%, Si 29%; stretches Si–C"}, {"frequency_cm-1": 964, "symmetry": "A1", "area_percent_of_strongest": "<1", "kinetic_energy_and_motion": "C 71%, Si 29%; stretches Si–C"}, {"frequency_cm-1": 968, "symmetry": "A1", "area_percent_of_strongest": "<1", "kinetic_energy_and_motion": "C 70%, Si 30%; stretches Si–C"}, {"frequency_cm-1": 968, "symmetry": "A1", "area_percent_of_strongest": "<1", "kinetic_energy_and_motion": "C 71%, Si 29%; stretches Si–C"}, {"frequency_cm-1": 971, "symmetry": "A1", "area_percent_of_strongest": "<1", "kinetic_energy_and_motion": "C 70%, Si 30%; stretches Si–C"}, {"frequency_cm-1": 971, "symmetry": "A1", "area_percent_of_strongest": "<1", "kinetic_energy_and_motion": "C 70%, Si 30%; stretches Si–C"}], "optical_modes_by_where_symmetry_allows_them": {"Raman and infrared": "53A1 + 53E"}, "mean_electronic_permittivity": 6.61}, "measured": ["Measured on SiC (zincblende, F-43m): electronic permittivity 6.48.", "Measured on SiC (phase not stated): electronic permittivity 6.7 (table mostly at 300 K).", "Measured on SiC (α): electronic permittivity 6.7 (from n squared)."], "structure": {"cell": {"a": 3.078, "c": 67.986}, "sites": [["Si", "1a", 0, 0, 0], ["Si", "1a", 0, 0, 0.0741], ["Si", "1a", 0, 0, 0.1482], ["Si", "1a", 0, 0, 0.2963], ["Si", "1a", 0, 0, 0.3704], ["Si", "1a", 0, 0, 0.5185], ["Si", "1a", 0, 0, 0.5926], ["Si", "1a", 0, 0, 0.7408], ["Si", "1a", 0, 0, 0.8519], ["Si", "1b", "1/3", "2/3", 0.0371], ["Si", "1b", "1/3", "2/3", 0.1852], ["Si", "1b", "1/3", "2/3", 0.2593], ["Si", "1b", "1/3", "2/3", 0.4074], ["Si", "1b", "1/3", "2/3", 0.4815], ["Si", "1b", "1/3", "2/3", 0.6296], ["Si", "1b", "1/3", "2/3", 0.7037], ["Si", "1b", "1/3", "2/3", 0.7778], ["Si", "1b", "1/3", "2/3", 0.926], ["Si", "1c", "2/3", "1/3", 0.1111], ["Si", "1c", "2/3", "1/3", 0.2222], ["Si", "1c", "2/3", "1/3", 0.3333], ["Si", "1c", "2/3", "1/3", 0.4445], ["Si", "1c", "2/3", "1/3", 0.5556], ["Si", "1c", "2/3", "1/3", 0.6667], ["Si", "1c", "2/3", "1/3", 0.8148], ["Si", "1c", "2/3", "1/3", 0.8889], ["Si", "1c", "2/3", "1/3", 0.963], ["C", "1a", 0, 0, 0.0278], ["C", "1a", 0, 0, 0.1019], ["C", "1a", 0, 0, 0.176], ["C", "1a", 0, 0, 0.3241], ["C", "1a", 0, 0, 0.3982], ["C", "1a", 0, 0, 0.5463], ["C", "1a", 0, 0, 0.6204], ["C", "1a", 0, 0, 0.7686], ["C", "1a", 0, 0, 0.8797], ["C", "1b", "1/3", "2/3", 0.0649], ["C", "1b", "1/3", "2/3", 0.213], ["C", "1b", "1/3", "2/3", 0.2871], ["C", "1b", "1/3", "2/3", 0.4352], ["C", "1b", "1/3", "2/3", 0.5093], ["C", "1b", "1/3", "2/3", 0.6574], ["C", "1b", "1/3", "2/3", 0.7315], ["C", "1b", "1/3", "2/3", 0.8056], ["C", "1b", "1/3", "2/3", 0.9538], ["C", "1c", "2/3", "1/3", 0.139], ["C", "1c", "2/3", "1/3", 0.2501], ["C", "1c", "2/3", "1/3", 0.3612], ["C", "1c", "2/3", "1/3", 0.4723], ["C", "1c", "2/3", "1/3", 0.5834], ["C", "1c", "2/3", "1/3", 0.6945], ["C", "1c", "2/3", "1/3", 0.8426], ["C", "1c", "2/3", "1/3", 0.9167], ["C", "1c", "2/3", "1/3", 0.9908]], "relaxed_in": "r²SCAN", "starting_structure": "a calculated one from the Materials Project"}, "ground_state": {"method": "r²SCAN", "program": "dft", "energy_above_hull_meV_per_atom": 0, "magnetic_order": "none"}, "notes_on_the_results": {"notes": ["Its lines under 50 cm⁻¹ aren't counted among the strongest, in the shares or in the efficiencies. They lie close to the laser's own line, and their areas go nearly as the inverse square of an unsure frequency. As calculated, and in percent of the strongest line above 50 cm⁻¹, those areas are under 1 at 36 and under 1 at 36 cm⁻¹.", "A spectrum might not resolve the strongest and the lines at 787.2, 789.8 and 791.0 cm⁻¹. As one line, they would have an efficiency of 81.5 × 10⁻⁹ per cm and steradian, but only vibrations that symmetry makes equal count as one line here.", "In the vibration at 789 cm⁻¹, with the largest move of an atom taken as 0.1 Å, the first-order changes of length include −0.05 to +0.14 Å for Si–C (1.88 to 1.89 Å long).", "Polar modes are given at their transverse frequencies, with only the Raman area that is scattered within about 15 cm⁻¹ of those. Their longitudinal and oblique waves scatter at other frequencies, up to 978 cm⁻¹, and are left out of the lines, the total and the shares."]}, "run_times": {"this_property": ["r²SCAN DFPT Γ-point phonons, permittivity and Born charges with their ground state (54 atoms, 64 k-points, further k-points of its own for the field's response): 4.0 min on 16 vCPUs (AMD EPYC).", "r²SCAN DFPT Raman tensors and χ⁽²⁾ with their ground state (54 atoms, 25 k-points, 121-point k-mesh for the density and further k-points of its own for the field's response): 6.7 min on 16 vCPUs (Intel Xeon).", "Together these used 2.9 vCPU-hours."]}}